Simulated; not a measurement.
{"formula": "Y2FeAlC", "space_group": "P4/mmm", "property": "magnetic ground state among collinear orders", "method": {"name": "r²SCAN", "program": "dft", "known_error": "On metals of V to Ni other than oxides and halides in our tests, it told rightly whether a magnet has a net moment or is an antiferromagnet in 82 of 96, made strong magnets' net moments 14% too large on average, and gave moments to 13 of 22 that have no magnetic order. Its competing phases and elements may have used any of our builds. Put on one zero, their energies agreed within 0.13 meV per atom in nine of ten, but about one magnetic run in fifty ended in another state."}, "notes": ["The moments are spins alone, and a site's is that within a sphere whose radius is about 0.4 of its atom's shortest bond.", "r²SCAN puts the magnetic metals Cr, Fe and Co too low in energy beside many of their compounds, so one that has been made can seem unstable, most of all where that element is among its competing phases.", "Plain r²SCAN's moments in the antiferromagnetic metals that we tested were about right where the measured ones are large, but 1 to 2 μB too high where those are about 2 μB or less. Plain r²SCAN also gives moments, small or large, to many metals that have no magnetic order."], "caution": "Some of these results are doubtful; see the notes after them.", "values": {"magnetic_order": "antiferromagnetic", "kind_of_order_is_decided_in_this_method": true, "net_moment_μB_per_formula_unit": 0.0, "site_moments_μB": {"Fe": [2.04, -2.04]}, "list_of_orders": [{"order": "the ground state's order (spins opposed in all of the Fe–Fe pairs at 3.76 Å and none at 5.00 Å)", "energy_meV_per_magnetic_atom": -301}, {"order": "spins opposed in all of the Fe–Fe pairs at 3.76 Å and half at 5.00 Å", "energy_meV_per_magnetic_atom": -287}, {"order": "spins opposed in none of the Fe–Fe pairs at 3.76 Å and half at 5.00 Å", "energy_meV_per_magnetic_atom": -36}, {"order": "parallel spins (1.5 μB on Fe)", "energy_meV_per_magnetic_atom": 0}]}, "structure": {"cell": {"a": 4.999, "c": 3.759}, "sites": [["Y", "2e", 0, 0.5, 0.5], ["Fe", "1a", 0, 0, 0], ["Al", "1c", 0.5, 0.5, 0], ["C", "1b", 0, 0, 0.5]], "relaxed_in": "r²SCAN", "starting_structure": "a calculated one from the Open Quantum Materials Database"}, "ground_state": {"method": "r²SCAN", "program": "dft", "energy_above_hull_meV_per_atom": 77}, "notes_on_the_results": {"notes": ["By their coarse meshes of k-points, the list's energies can be several meV off.", "Spins are opposed in all of the Fe–Fe pairs at 3.76 Å and in none at 5.00 Å. The spins form alternating (001) layers, 3.8 Å apart.", "This is the lowest state found from 21 collinear starts. The list's distances and energies, per Fe, are from rougher runs with fewer k-points, on one structure close to the final one. With the two compared states relaxed and with the full k-points, this state lies 271 meV per Fe below parallel spins. The list leaves out further states, from +25 up."]}}